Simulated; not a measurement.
{"series": "Ions by the loss of O from MnOₙF, in the gas", "what_changes": "the number of O ligands, n", "about": "These values are gathered from the members' own records, and the series may have further members that aren't given here. A pair of members is compared in the methods that have both. The methods disagree on it if two put it in opposite orders, each by more than any stated margin, and it's otherwise too close to tell if one is within that margin. Signs are counted likewise. A percentage is null where the mean size is within the margin. Agreement between methods doesn't show that they're right.", "quantities": [{"quantity": "the threshold at 0 K of dissociative attachment, with the electron on what is lost, in eV", "methods_and_checks": ["A threshold is the least energy that an electron has to bring for the parts at rest, with no barrier or resonance calculated, and a negative one means that the step gives out energy. Single points in PySCF, in a triple-zeta basis with diffuse functions (quadruple zeta for CCSD(T)), on ωB97X-D3(BJ) structures, with a shared spin–orbit shift and, unless the value is vertical, zero-point energy. A member may never have been made. Each ion has the lowest form that any start reached. Other isomers weren't searched for, and may lie lower. Thresholds of attachment aren't checked against measurements."], "members": [{"member": "e⁻ + MnOF → MnF + O⁻", "note": "In ωB97M-V, MnOF is a mixture of spins (⟨S²⟩ is 6.76, against 6.00 for a pure quintet), and no energy is corrected for that.", "ωB97M-V": 2.56, "PBE0-D3(BJ)": 2.59, "r²SCAN-D4": 2.79, "B2GP-PLYP-D3(BJ)": 2.41, "CCSD(T)": 2.57}, {"member": "e⁻ + MnO2F → MnOF + O⁻", "note": "The methods disagree on the spin of MnO2F: the singlet is lower in B2GP-PLYP-D3(BJ), by up to 0.84 eV. The relaxed MnO2F is taken as the triplet in every method. ωB97M-V is 1.06 eV from CCSD(T) for this value, so the main value is unsure. Its own record has more doubts.", "ωB97M-V": 1.72, "PBE0-D3(BJ)": 1.97, "r²SCAN-D4": 3.24, "B2GP-PLYP-D3(BJ)": 2.61, "CCSD(T)": 2.78}], "agreement": {"margin": 0.05, "all methods": {"on_each_member's_sign": {"agree": 2, "disagree": 0}, "on_each_pair's_order": {"agree": 0, "disagree": 1}}, "PBE0-D3(BJ) against ωB97M-V": {"on_each_member's_sign": {"agree": 2, "disagree": 0}, "on_each_pair's_order": {"agree": 1, "disagree": 0}, "mean_difference": 0.14, "mean_absolute_difference_as_percent_of_the_mean_size": 6.5, "mean_absolute_difference_in_changes_between_members_as_percent_of_their_mean_size": 26.2}, "r²SCAN-D4 against ωB97M-V": {"on_each_member's_sign": {"agree": 2, "disagree": 0}, "on_each_pair's_order": {"agree": 0, "disagree": 1}, "mean_difference": 0.875, "mean_absolute_difference_as_percent_of_the_mean_size": 40.9, "mean_absolute_difference_in_changes_between_members_as_percent_of_their_mean_size": 153.6}, "B2GP-PLYP-D3(BJ) against ωB97M-V": {"on_each_member's_sign": {"agree": 2, "disagree": 0}, "on_each_pair's_order": {"agree": 0, "disagree": 1}, "mean_difference": 0.37, "mean_absolute_difference_as_percent_of_the_mean_size": 24.3, "mean_absolute_difference_in_changes_between_members_as_percent_of_their_mean_size": 123.8}, "CCSD(T) against ωB97M-V": {"on_each_member's_sign": {"agree": 2, "disagree": 0}, "on_each_pair's_order": {"agree": 0, "disagree": 1}, "mean_difference": 0.535, "mean_absolute_difference_as_percent_of_the_mean_size": 25.0, "mean_absolute_difference_in_changes_between_members_as_percent_of_their_mean_size": 125.0}}}, {"quantity": "the threshold at 0 K of dissociative ionisation, in eV", "methods_and_checks": ["A threshold is the least energy that an electron has to bring for the parts at rest, with no barrier or resonance calculated, and a negative one means that the step gives out energy. Single points in PySCF, in a triple-zeta basis with diffuse functions (quadruple zeta for CCSD(T)), on ωB97X-D3(BJ) structures, with a shared spin–orbit shift and, unless the value is vertical, zero-point energy. A member may never have been made. Each ion has the lowest form that any start reached. Other isomers weren't searched for, and may lie lower. The check that follows covers only the members that are marked as within it. On 16 measured thresholds of dissociative ionisation (of halomethanes, three hydrides and three carbonyls), ωB97M-V is off by a mean of 0.25 eV (2.1%), which passes the limit of 3% that was set beforehand, as do its trends."], "members": [{"member": "e⁻ + MnOF → MnF⁺ + O + 2 e⁻", "note": "In ωB97M-V, MnOF is a mixture of spins (⟨S²⟩ is 6.76, against 6.00 for a pure quintet), and no energy is corrected for that.", "ωB97M-V": 11.96, "PBE0-D3(BJ)": 12.01, "r²SCAN-D4": 12.41, "B2GP-PLYP-D3(BJ)": 11.78, "CCSD(T)": 12.02}, {"member": "e⁻ + MnO2F → MnOF⁺ + O + 2 e⁻", "note": "The methods disagree on the spin of MnO2F: the singlet is lower in B2GP-PLYP-D3(BJ), by up to 0.84 eV. The relaxed MnO2F is taken as the triplet in every method. ωB97M-V is 0.93 eV from CCSD(T) for this value, so the main value is unsure. Its own record has more doubts.", "ωB97M-V": 13.57, "PBE0-D3(BJ)": 13.66, "r²SCAN-D4": 14.63, "B2GP-PLYP-D3(BJ)": 14.67, "CCSD(T)": 14.51}], "agreement": {"margin": 0.05, "all methods": {"on_each_member's_sign": {"agree": 2, "disagree": 0}, "on_each_pair's_order": {"agree": 1, "disagree": 0}}, "PBE0-D3(BJ) against ωB97M-V": {"on_each_member's_sign": {"agree": 2, "disagree": 0}, "on_each_pair's_order": {"agree": 1, "disagree": 0}, "mean_difference": 0.07, "mean_absolute_difference_as_percent_of_the_mean_size": 0.5, "mean_absolute_difference_in_changes_between_members_as_percent_of_their_mean_size": 2.5}, "r²SCAN-D4 against ωB97M-V": {"on_each_member's_sign": {"agree": 2, "disagree": 0}, "on_each_pair's_order": {"agree": 1, "disagree": 0}, "mean_difference": 0.755, "mean_absolute_difference_as_percent_of_the_mean_size": 5.9, "mean_absolute_difference_in_changes_between_members_as_percent_of_their_mean_size": 37.9}, "B2GP-PLYP-D3(BJ) against ωB97M-V": {"on_each_member's_sign": {"agree": 2, "disagree": 0}, "on_each_pair's_order": {"agree": 1, "disagree": 0}, "mean_difference": 0.46, "mean_absolute_difference_as_percent_of_the_mean_size": 5.0, "mean_absolute_difference_in_changes_between_members_as_percent_of_their_mean_size": 79.5}, "CCSD(T) against ωB97M-V": {"on_each_member's_sign": {"agree": 2, "disagree": 0}, "on_each_pair's_order": {"agree": 1, "disagree": 0}, "mean_difference": 0.5, "mean_absolute_difference_as_percent_of_the_mean_size": 3.9, "mean_absolute_difference_in_changes_between_members_as_percent_of_their_mean_size": 54.7}}}, {"quantity": "the threshold at 0 K of dissociative attachment, with the electron on what remains, in eV", "methods_and_checks": ["A threshold is the least energy that an electron has to bring for the parts at rest, with no barrier or resonance calculated, and a negative one means that the step gives out energy. Single points in PySCF, in a triple-zeta basis with diffuse functions (quadruple zeta for CCSD(T)), on ωB97X-D3(BJ) structures, with a shared spin–orbit shift and, unless the value is vertical, zero-point energy. A member may never have been made. Each ion has the lowest form that any start reached. Other isomers weren't searched for, and may lie lower. Thresholds of attachment aren't checked against measurements."], "members": [{"member": "e⁻ + MnOF → MnF⁻ + O", "note": "In ωB97M-V, MnOF is a mixture of spins (⟨S²⟩ is 6.76, against 6.00 for a pure quintet), and no energy is corrected for that.", "ωB97M-V": 2.7, "PBE0-D3(BJ)": 2.93, "r²SCAN-D4": 3.34, "B2GP-PLYP-D3(BJ)": 2.62, "CCSD(T)": 2.75}, {"member": "e⁻ + MnO2F → MnOF⁻ + O", "note": "The methods disagree on the spin of MnO2F: the singlet is lower in B2GP-PLYP-D3(BJ), by up to 0.84 eV. The relaxed MnO2F is taken as the triplet in every method. ωB97M-V is 0.83 eV from CCSD(T) for this value, so the main value is unsure. Its own record has more doubts.", "ωB97M-V": 0.92, "PBE0-D3(BJ)": 1.09, "r²SCAN-D4": 2.39, "B2GP-PLYP-D3(BJ)": 1.48, "CCSD(T)": 1.75}], "agreement": {"margin": 0.05, "all methods": {"on_each_member's_sign": {"agree": 2, "disagree": 0}, "on_each_pair's_order": {"agree": 1, "disagree": 0}}, "PBE0-D3(BJ) against ωB97M-V": {"on_each_member's_sign": {"agree": 2, "disagree": 0}, "on_each_pair's_order": {"agree": 1, "disagree": 0}, "mean_difference": 0.2, "mean_absolute_difference_as_percent_of_the_mean_size": 11.0, "mean_absolute_difference_in_changes_between_members_as_percent_of_their_mean_size": 3.4}, "r²SCAN-D4 against ωB97M-V": {"on_each_member's_sign": {"agree": 2, "disagree": 0}, "on_each_pair's_order": {"agree": 1, "disagree": 0}, "mean_difference": 1.05, "mean_absolute_difference_as_percent_of_the_mean_size": 58.3, "mean_absolute_difference_in_changes_between_members_as_percent_of_their_mean_size": 46.6}, "B2GP-PLYP-D3(BJ) against ωB97M-V": {"on_each_member's_sign": {"agree": 2, "disagree": 0}, "on_each_pair's_order": {"agree": 1, "disagree": 0}, "mean_difference": 0.24, "mean_absolute_difference_as_percent_of_the_mean_size": 17.7, "mean_absolute_difference_in_changes_between_members_as_percent_of_their_mean_size": 36.0}, "CCSD(T) against ωB97M-V": {"on_each_member's_sign": {"agree": 2, "disagree": 0}, "on_each_pair's_order": {"agree": 1, "disagree": 0}, "mean_difference": 0.44, "mean_absolute_difference_as_percent_of_the_mean_size": 24.3, "mean_absolute_difference_in_changes_between_members_as_percent_of_their_mean_size": 43.8}}}]}